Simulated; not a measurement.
{"material": "amorphous SiO₂/largely crystalline HfO₂ with an oxide layer of 75% Pr and 25% Zr", "family": "dipole layers between amorphous silica and largely crystalline hafnia", "design": {"dopant": "Zr", "codopant": "Pr", "share": 75}, "added_cations_1e14_per_cm2": {"Pr": 5.44, "Zr": 1.81}, "method": "Learned potentials made this structure. NEP89 quenched the two films, and PET-MAD relaxed them, and then, with every mass set to 25 u, melted the middle of the stack at 5000 K, held it at 3200 K for 4.5 ps, cooled it to 1400 K in 9 ps and then to 100 K, and relaxed it. r²SCAN in our DFT code at 500 eV (PAW, Γ point, dipole correction) then relaxed it for up to 12 steps, towards 0.12 eV/Å. Atoms tagged 0 stayed where the potentials put them, and those tagged 2 moved as one body. The undoped stacks' and crystalline oxides' values were calculated beforehand in our DFT code, with the same PAW files. A threshold shift is the vacuum step of a blank, which is the same stack with a layer of HfO₂, less this stack's. The learned potential is poor for open 4f shells, so it melted La in place of Pr, and only the DFT relaxation tells the two apart. There Pr is trivalent, with its 4f electrons held in the core, so their levels are left out of the gap.", "check_against_measurements": "This method missed its check: for six elements, differences between mean shifts were 0.32 V off, where 0.25 was allowed and predicting no change gives 0.44. That supports a large change's direction, and not its size. The other quantities are unchecked. No measured shift was compared for Pr. No measured shift was compared for Zr.", "limits": "There is no silicon channel, gate metal or fixed charge, and the layer was put at the interface by hand. The potentials have no explicit long-range electrostatics. PET-MAD's energies favour large dipoles more than r²SCAN's do, so it probably exaggerates differences between layers. The slab's free faces can set its gap. The melt's height is fixed by an assumed volume for each oxide, which the added thickness mostly repeats.", "note": "This is one small glass. Its step scatters from glass to glass by 0.6 to 1.2 V, depending on the layer, so only the mean of many is a prediction. A state's shares are as our DFT code divides it among the atoms, and another division would give other shares.", "caution": "Some of these results are doubtful; see the notes after them.", "zero_of_the_shifts": "The blank only adds HfO₂ to HfO₂, which should shift nothing, yet its vacuum step lies 0.26 ± 0.05 V from that of the stack with no layer, for an unknown cause. So the zero of these shifts is unsure by about that much, and those from the blank were mostly more negative than the measured ones.", "threshold_shift_of_all_cells_V": {"mean": -0.411, "standard_error": 0.062, "cells": 128, "mean_from_the_stack_with_no_layer": -0.146}, "r2SCAN": {"vacuum_step_hafnia_less_silica_eV": -1.253, "slab_gap_eV": 4.586, "highest_filled_state_shares": {"O": 0.95, "Si": 0.0, "Hf": 0.05, "Pr": 0.0, "Zr": 0.0}, "lowest_empty_state_shares": {"O": 0.41, "Si": 0.0, "Hf": 0.57, "Pr": 0.01, "Zr": 0.01}, "threshold_shift_V": 0.505, "largest_force_left_eV_per_angstrom": 0.088, "dopants": {"Pr": {"effective_coordination_number": 5.16, "oxygen_bond_angstrom": 2.413, "share_of_its_oxygens_on_Si": 0.7, "share_of_its_oxygens_on_Hf": 0.57}, "Zr": {"effective_coordination_number": 5.55, "oxygen_bond_angstrom": 2.086, "share_of_its_oxygens_on_Si": 0.17, "share_of_its_oxygens_on_Hf": 0.83}}, "Si_O_Si_bridges": 38, "oxygens_on_one_Si": 20, "O_O_bonds": 0}, "structure_from_the_learned_potentials": {"cell_angstrom": [10.5, 10.5, 29.0], "elements": "O Si Si O Si Si O O O O O O O O Si Si O Si O O Si O Si O O O O O O O O O Si Si Si Si O Si O O O O O O O O O Si Si Si O O Si O Si Si Si O O Si O Si O O O O O O O O Si O O O O Hf O Hf Hf O O Hf O O Hf O O O O O O O O O Hf O O O O Hf Hf O Hf Hf Hf O O Hf O Hf O O Hf Hf Hf O Hf O Hf Hf O Hf O O O O O O O O O O O O Hf O O Hf O O Hf Hf O O O Pr Pr O O O Pr O O O Zr Pr Zr O O Pr O O Pr O O", "tags": "001111010100100111101010100001111000001110011111100001000101111000001001212112212111211222221112121212211222212222211212111111122121111222211212111111111111111111111", "positions_angstrom": [[3.792, 8.636, 7.51], [7.759, 6.128, 5.777], [9.94, 1.234, 9.352], [7.044, 9.31, 11.868], [0.191, 8.656, 8.903], [3.113, 0.212, 11.811], [2.529, 9.743, 5.581], [4.063, 5.224, 9.72], [0.84, 8.974, 7.384], [9.623, 7.371, 8.844], [9.82, 1.981, 7.912], [0.315, 0.647, 5.892], [1.315, 8.215, 9.967], [5.934, 2.507, 5.486], [5.158, 8.145, 8.251], [5.853, 9.718, 10.889], [10.058, 1.698, 13.771], [3.134, 1.324, 8.944], [7.806, 5.283, 16.28], [5.305, 6.587, 7.869], [0.257, 0.958, 15.047], [7.894, 6.068, 7.388], [7.872, 3.524, 10.18], [7.062, 10.428, 5.441], [2.692, 1.649, 12.454], [6.581, 5.103, 5.329], [7.075, 1.338, 7.639], [5.059, 8.904, 5.204], [7.426, 7.683, 5.368], [5.178, 8.563, 9.85], [7.478, 3.896, 11.694], [6.318, 0.533, 10.06], [3.272, 6.033, 14.866], [0.003, 4.905, 5.916], [1.467, 10.311, 6.666], [2.9, 5.617, 5.71], [6.392, 8.9, 7.509], [5.436, 4.038, 5.794], [2.215, 4.611, 11.469], [1.851, 5.218, 15.002], [6.508, 3.053, 9.434], [0.161, 3.307, 5.763], [8.515, 2.015, 5.59], [3.684, 6.819, 16.235], [5.274, 6.643, 12.271], [0.744, 1.615, 10.195], [3.089, 2.821, 9.631], [8.122, 4.879, 14.763], [6.085, 1.591, 8.853], [7.073, 1.446, 6.02], [10.377, 5.223, 7.515], [4.625, 1.343, 8.218], [3.629, 8.592, 5.874], [8.709, 4.775, 9.517], [6.535, 8.962, 5.87], [9.963, 1.967, 6.292], [4.356, 5.309, 8.134], [2.341, 9.485, 12.515], [9.2, 5.596, 5.195], [3.507, 3.993, 10.701], [3.084, 0.252, 10.159], [0.4, 4.935, 15.795], [9.846, 10.094, 9.238], [1.372, 5.433, 5.242], [4.016, 4.548, 5.123], [2.956, 5.472, 7.335], [5.168, 4.098, 7.409], [2.117, 0.875, 7.739], [0.854, 3.547, 16.478], [3.246, 7.139, 5.302], [9.157, 5.873, 8.368], [7.476, 6.028, 13.772], [4.299, 7.328, 23.877], [7.227, 3.604, 14.274], [0.801, 10.142, 23.832], [6.165, 5.262, 19.54], [6.255, 6.772, 18.062], [0.801, 3.522, 22.342], [4.301, 8.774, 22.355], [10.096, 1.281, 16.524], [6.053, 4.937, 21.861], [2.508, 4.893, 19.75], [9.298, 8.994, 17.954], [6.313, 1.518, 19.389], [4.3, 3.522, 22.344], [9.246, 1.386, 19.169], [1.143, 0.638, 18.884], [6.053, 10.187, 21.871], [0.8, 4.888, 23.817], [7.798, 10.142, 23.832], [7.803, 4.889, 23.817], [2.551, 4.936, 21.861], [4.357, 8.757, 20.104], [5.615, 9.51, 17.795], [2.495, 9.847, 19.564], [7.798, 2.084, 23.873], [7.742, 3.821, 20.203], [7.798, 7.329, 23.876], [7.437, 1.043, 17.001], [6.05, 6.184, 23.447], [9.724, 5.006, 19.803], [4.298, 2.082, 23.875], [0.801, 8.776, 22.358], [8.741, 10.027, 16.306], [5.917, 10.107, 19.721], [2.551, 2.408, 22.06], [9.551, 7.661, 22.066], [7.8, 8.775, 22.356], [9.549, 10.188, 21.876], [4.449, 7.694, 17.949], [6.05, 7.661, 22.064], [2.55, 10.188, 21.873], [9.55, 6.183, 23.447], [9.549, 0.941, 23.456], [2.55, 6.184, 23.447], [0.785, 8.944, 20.273], [7.76, 2.554, 18.444], [0.8, 2.084, 23.872], [9.655, 10.007, 19.681], [6.05, 0.937, 23.454], [4.409, 4.95, 14.381], [5.921, 4.912, 12.824], [4.38, 1.726, 16.766], [5.375, 1.549, 14.324], [3.958, 0.767, 19.633], [1.875, 0.969, 15.099], [4.408, 3.831, 20.253], [9.549, 2.409, 22.062], [4.304, 10.14, 23.829], [8.22, 6.222, 19.327], [4.301, 4.888, 23.818], [2.568, 3.316, 18.428], [0.745, 3.513, 20.189], [9.432, 3.773, 18.214], [5.684, 0.369, 16.027], [9.551, 4.936, 21.86], [6.048, 2.409, 22.061], [7.799, 3.523, 22.343], [2.551, 7.662, 22.065], [2.791, 8.935, 17.8], [0.548, 2.461, 18.198], [2.55, 0.939, 23.455], [7.766, 9.319, 20.188], [0.8, 7.328, 23.876], [0.908, 6.011, 19.478], [6.455, 8.212, 13.861], [2.896, 7.412, 11.423], [4.062, 6.123, 19.208], [4.698, 9.352, 15.17], [8.819, 2.134, 10.308], [2.394, 9.067, 15.211], [9.759, 4.667, 14.589], [7.868, 8.19, 15.917], [6.064, 3.824, 18.167], [8.394, 6.875, 17.327], [3.484, 2.643, 14.695], [4.441, 2.448, 18.702], [10.357, 9.837, 15.043], [10.319, 6.177, 16.668], [7.361, 1.561, 13.146], [2.922, 7.194, 13.79], [7.373, 10.39, 14.724], [0.671, 2.852, 11.985], [4.704, 10.2, 11.965], [4.674, 3.663, 11.774]]}, "structure_after_r2SCAN": {"cell_angstrom": [10.5, 10.5, 29.0], "elements": "O Si Si O Si Si O O O O O O O O Si Si O Si O O Si O Si O O O O O O O O O Si Si Si Si O Si O O O O O O O O O Si Si Si O O Si O Si Si Si O O Si O Si O O O O O O O O Si O O O O Hf O Hf Hf O O Hf O O Hf O O O O O O O O O Hf O O O O Hf Hf O Hf Hf Hf O O Hf O Hf O O Hf Hf Hf O Hf O Hf Hf O Hf O O O O O O O O O O O O Hf O O Hf O O Hf Hf O O O Pr Pr O O O Pr O O O Zr Pr Zr O O Pr O O Pr O O", "tags": "001111010100100111101010100001111000001110011111100001000101111000001001212112212111211222221112121212211222212222211212111111122121111222211212111111111111111111111", "positions_angstrom": [[3.792, 8.636, 7.51], [7.759, 6.128, 5.777], [9.962, 1.22, 9.349], [7.084, 9.198, 11.673], [0.198, 8.637, 8.893], [3.165, 0.128, 11.775], [2.529, 9.743, 5.581], [4.015, 5.237, 9.707], [0.84, 8.974, 7.384], [9.6, 7.374, 8.84], [9.82, 1.981, 7.912], [0.315, 0.647, 5.892], [1.326, 8.142, 9.909], [5.934, 2.507, 5.486], [5.158, 8.145, 8.251], [5.859, 9.707, 10.8], [10.02, 1.294, 13.534], [3.128, 1.319, 8.92], [7.822, 4.779, 16.062], [5.305, 6.587, 7.869], [0.242, 0.5, 14.757], [7.894, 6.068, 7.388], [7.902, 3.472, 10.116], [7.062, 10.428, 5.441], [2.682, 1.53, 12.474], [6.581, 5.103, 5.329], [7.075, 1.338, 7.639], [5.059, 8.904, 5.204], [7.426, 7.683, 5.368], [5.131, 8.55, 9.835], [7.479, 3.761, 11.621], [6.356, 0.548, 10.029], [3.124, 5.602, 14.572], [0.003, 4.905, 5.916], [1.467, 10.311, 6.666], [2.9, 5.617, 5.71], [6.392, 8.9, 7.509], [5.436, 4.038, 5.794], [2.205, 4.545, 11.41], [1.774, 4.664, 14.664], [6.528, 3.084, 9.347], [0.161, 3.307, 5.763], [8.515, 2.015, 5.59], [3.526, 6.35, 15.954], [5.228, 6.379, 12.166], [0.738, 1.638, 10.204], [3.002, 2.849, 9.468], [8.078, 4.45, 14.521], [6.082, 1.613, 8.834], [7.073, 1.446, 6.02], [10.377, 5.223, 7.515], [4.625, 1.343, 8.218], [3.629, 8.592, 5.874], [8.723, 4.753, 9.5], [6.535, 8.962, 5.87], [9.963, 1.967, 6.292], [4.356, 5.309, 8.134], [2.516, 9.299, 12.417], [9.2, 5.596, 5.195], [3.452, 3.927, 10.591], [3.081, 0.259, 10.138], [0.338, 4.435, 15.51], [9.882, 10.08, 9.247], [1.372, 5.433, 5.242], [4.016, 4.548, 5.123], [2.956, 5.472, 7.335], [5.168, 4.098, 7.409], [2.117, 0.875, 7.739], [0.81, 3.034, 16.153], [3.246, 7.139, 5.302], [9.157, 5.873, 8.368], [7.466, 5.664, 13.605], [4.248, 6.674, 23.507], [7.127, 3.223, 14.064], [0.75, 9.488, 23.462], [6.111, 4.659, 19.175], [6.205, 6.207, 17.745], [0.75, 2.868, 21.972], [4.25, 8.12, 21.985], [10.042, 0.773, 16.231], [6.002, 4.283, 21.491], [2.468, 4.283, 19.383], [9.298, 8.437, 17.602], [6.292, 0.905, 19.058], [4.249, 2.868, 21.975], [9.222, 0.805, 18.863], [1.109, 0.059, 18.539], [6.002, 9.533, 21.501], [0.749, 4.234, 23.448], [7.747, 9.488, 23.462], [7.752, 4.235, 23.448], [2.5, 4.282, 21.492], [4.307, 8.117, 19.724], [5.596, 8.913, 17.463], [2.442, 9.28, 19.227], [7.747, 1.43, 23.503], [7.695, 3.21, 19.846], [7.747, 6.675, 23.506], [7.423, 0.455, 16.716], [5.999, 5.53, 23.078], [9.676, 4.404, 19.442], [4.248, 1.428, 23.506], [0.75, 8.122, 21.988], [8.748, 9.506, 15.961], [5.884, 9.498, 19.367], [2.5, 1.753, 21.69], [9.5, 7.007, 21.696], [7.75, 8.121, 21.986], [9.498, 9.534, 21.506], [4.402, 7.142, 17.663], [5.999, 7.007, 21.695], [2.499, 9.534, 21.503], [9.499, 5.529, 23.078], [9.498, 0.286, 23.087], [2.499, 5.53, 23.078], [0.744, 8.339, 19.906], [7.736, 1.962, 18.114], [0.75, 1.43, 23.502], [9.616, 9.418, 19.339], [5.999, 0.283, 23.084], [4.3, 4.548, 14.143], [5.848, 4.611, 12.679], [4.3, 1.04, 16.548], [5.384, 1.191, 14.178], [3.946, 0.15, 19.39], [1.849, 0.552, 14.909], [4.351, 3.224, 19.909], [9.498, 1.755, 21.692], [4.254, 9.486, 23.459], [8.173, 5.636, 19.015], [4.25, 4.234, 23.448], [2.555, 2.72, 18.05], [0.705, 2.895, 19.821], [9.392, 3.181, 17.86], [5.694, -0.141, 15.684], [9.5, 4.282, 21.49], [5.998, 1.754, 21.691], [7.748, 2.869, 21.973], [2.5, 7.008, 21.695], [2.787, 8.452, 17.442], [0.519, 1.885, 17.856], [2.499, 0.285, 23.085], [7.729, 8.686, 19.819], [0.75, 6.674, 23.506], [0.867, 5.393, 19.147], [6.569, 7.852, 13.538], [2.895, 7.188, 11.281], [4.022, 5.505, 18.859], [4.768, 8.842, 14.787], [8.787, 2.057, 10.257], [2.436, 8.676, 14.975], [9.71, 4.192, 14.275], [7.816, 7.711, 15.614], [6.009, 3.216, 17.817], [8.343, 6.41, 17.061], [3.453, 2.266, 14.719], [4.425, 1.809, 18.428], [10.384, 9.371, 14.71], [10.288, 5.671, 16.392], [7.347, 1.209, 12.889], [2.68, 6.784, 13.561], [7.424, 9.97, 14.406], [0.677, 2.788, 12.07], [4.794, 10.277, 11.895], [4.67, 3.444, 11.521]]}, "notes_on_the_results": {"known_limit": "Where our DFT code holds a lanthanide's 4f shell in the core, it uses pslibrary's PAW files with an added f projector. That projector was set by agreement with VASP, so a repeat in VASP isn't wholly independent. "}, "run_times": ["melt and quench of 2 cells with the learned potential PET-MAD, 64 runs (165 atoms): 2,134 to 5,197 s each on 4 vCPUs (AMD EPYC, Intel Xeon).", "r²SCAN relaxation in our DFT code, 128 runs (165 atoms): 143 to 984 s each on 16 vCPUs (AMD EPYC, Intel Xeon).", "HSE06 single point in our DFT code, 4 runs (165 atoms): 661 to 1,002 s each on 16 vCPUs (AMD EPYC, Intel Xeon)."]}